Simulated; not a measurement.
{"series": "Capture at the (+2/+1) level of F_C in 4H-SiC, alone and with a neighbouring defect", "what_changes": "the neighbour", "about": "These values are gathered from the members' own records, and the series may have further members that aren't given here. A pair of members is compared in the methods that have both. The methods disagree on it if two put it in opposite orders, each by more than any stated margin, and it's otherwise too close to tell if one is within that margin. Signs are counted likewise. A percentage is null where the mean size is within the margin. Agreement between methods doesn't show that they're right.", "quantities": [{"quantity": "the level above the valence band, in eV", "methods_and_checks": ["DFT, in supercells of 120 to 224 sites, with the screened hybrid HSE06, r²SCAN with 1/ε∞ of exact exchange (DD-r²SCAN), the middle-range hybrid HISS and plain r²SCAN. Each has its own band edges and its own curves, along the line between the two charges' minima. A small v is a vacancy. HSE06's levels passed their lab check, missing 55 measured ones, mostly in Si, Ge and GaN, by 0.13 eV on average (10% of the gap), while HISS's and r²SCAN's failed it. HSE06's differences within a host missed by 0.14 eV, nearly their own mean size, its only three in oxides were about 0.4 eV too shallow, and no gate oxide or silicon nitride was checked."], "members": [{"member": "F_C", "note": "It lies on the quasi-cubic site of C. +2 is never the stable charge. Its own record has further notes.", "DD-r²SCAN": 1.18, "HISS": 1.34, "r²SCAN": 0.68}, {"member": "F_C–v_Si", "note": "It lies on the hexagonal site of Si and the quasi-cubic site of C. Its own record has further notes.", "DD-r²SCAN": 0.95, "HISS": 1.24, "r²SCAN": 0.34}, {"member": "B_C–F_C", "note": "It lies on the quasi-cubic site of C and the quasi-cubic site of C. +1 is never the stable charge. Its own record has further notes.", "DD-r²SCAN": 1.68, "HISS": 1.96, "r²SCAN": 1.13}, {"member": "B_Si–F_C", "note": "It lies on the hexagonal site of Si and the quasi-cubic site of C. +1 is never the stable charge. Its own record has further notes.", "DD-r²SCAN": 1.85, "HISS": 2.13, "r²SCAN": 1.3}, {"member": "C_Si–F_C", "note": "Its own record has further notes.", "HISS": 2.16, "r²SCAN": 1.32}, {"member": "F_C–N_C", "note": "It lies on the hexagonal site of C and the quasi-cubic site of C. +1 is never the stable charge. Its own record has further notes.", "DD-r²SCAN": 2.62, "HISS": 2.9, "r²SCAN": 2.05}, {"member": "F_C–F_i", "note": "It lies on the quasi-cubic site of C.", "DD-r²SCAN": 2.51, "HISS": 2.8, "r²SCAN": 1.84}, {"member": "Al_Si–F_C", "note": "It lies on the hexagonal site of Si and the quasi-cubic site of C. +1 is never the stable charge. Its own record has further notes.", "DD-r²SCAN": 1.69, "HISS": 2.0, "r²SCAN": 1.13}, {"member": "F_C–Si_C", "note": "It lies on the quasi-cubic site of C and the quasi-cubic site of C. +2 is never the stable charge. Its own record has further notes. It's outside the gap in r²SCAN.", "DD-r²SCAN": 0.4, "HISS": 0.5, "r²SCAN": -0.07}, {"member": "F_C–P_C", "note": "It lies on the quasi-cubic site of C and the quasi-cubic site of C. Its own record has further notes.", "DD-r²SCAN": 2.49, "HISS": 2.76, "r²SCAN": 1.94}, {"member": "F_C–P_Si", "note": "It lies on the hexagonal site of Si and the quasi-cubic site of C. Its own record has further notes.", "DD-r²SCAN": 2.05, "HISS": 2.28, "r²SCAN": 1.55}, {"member": "F_C–Sc_Si", "note": "It lies on the hexagonal site of C and the quasi-cubic site of Si. Its own record has further notes.", "DD-r²SCAN": 1.53, "HISS": 1.76}, {"member": "F_C–Ti_Si", "note": "It lies on the hexagonal site of C and the quasi-cubic site of Si. +2 is never the stable charge. Its own record has further notes.", "DD-r²SCAN": 1.2}, {"member": "F_C–V_Si", "note": "It lies on the hexagonal site of C and the quasi-cubic site of Si. +1 is never the stable charge. Its own record has further notes.", "DD-r²SCAN": 1.64, "r²SCAN": 1.1}, {"member": "F_C–Ga_Si", "note": "It lies on the hexagonal site of Si and the quasi-cubic site of C. +1 is never the stable charge. Its own record has further notes.", "DD-r²SCAN": 1.75, "HISS": 2.01, "r²SCAN": 1.21}, {"member": "F_C–Ge_Si", "note": "It lies on the hexagonal site of Si and the quasi-cubic site of C. +2 is never the stable charge. Its own record has further notes.", "DD-r²SCAN": 0.96, "HISS": 1.15, "r²SCAN": 0.46}, {"member": "As_Si–F_C", "note": "It lies on the hexagonal site of Si and the quasi-cubic site of C. Its own record has further notes.", "DD-r²SCAN": 1.99, "HISS": 2.23, "r²SCAN": 1.48}]}, {"quantity": "the mean of the two charges' relaxation energies, in eV", "methods_and_checks": ["DFT, in supercells of 120 to 224 sites, with the screened hybrid HSE06, r²SCAN with 1/ε∞ of exact exchange (DD-r²SCAN), the middle-range hybrid HISS and plain r²SCAN. Each has its own band edges and its own curves, along the line between the two charges' minima. A small v is a vacancy. These missed their lab check: 20 in HSE06, mostly in GaN, were too large by 0.17 eV on average (53% of their mean), as an offset and not a factor, though changes within a host were good to 28%."], "members": [{"member": "F_C", "note": "It lies on the quasi-cubic site of C. +2 is never the stable charge. Its own record has further notes.", "DD-r²SCAN": 0.89, "HISS": 0.99}, {"member": "F_C–v_Si", "note": "It lies on the hexagonal site of Si and the quasi-cubic site of C. Its own record has further notes.", "DD-r²SCAN": 0.28, "HISS": 0.3, "r²SCAN": 0.25}, {"member": "B_C–F_C", "note": "It lies on the quasi-cubic site of C and the quasi-cubic site of C. +1 is never the stable charge. Its own record has further notes.", "DD-r²SCAN": 0.72, "r²SCAN": 0.61}, {"member": "B_Si–F_C", "note": "It lies on the hexagonal site of Si and the quasi-cubic site of C. +1 is never the stable charge. Its own record has further notes.", "DD-r²SCAN": 0.65}, {"member": "C_Si–F_C", "note": "Its own record has further notes. In DD-r²SCAN C_Si–F_C(+2) changes its electronic state on the way to the valence band, probably as its remaining electron hops to the carrier's atom.", "HISS": 0.65, "r²SCAN": 0.41}, {"member": "F_C–N_C", "note": "It lies on the hexagonal site of C and the quasi-cubic site of C. +1 is never the stable charge. Its own record has further notes. HSE06's rests on an extended curve.", "HISS": 0.69, "r²SCAN": 0.55}, {"member": "F_C–F_i", "note": "It lies on the quasi-cubic site of C.", "DD-r²SCAN": 0.17, "HISS": 0.17, "r²SCAN": 0.16}, {"member": "Al_Si–F_C", "note": "It lies on the hexagonal site of Si and the quasi-cubic site of C. +1 is never the stable charge. Its own record has further notes.", "HISS": 0.72}, {"member": "F_C–Si_C", "note": "It lies on the quasi-cubic site of C and the quasi-cubic site of C. +2 is never the stable charge. Its own record has further notes.", "DD-r²SCAN": 0.76, "HISS": 0.89}, {"member": "F_C–P_C", "note": "It lies on the quasi-cubic site of C and the quasi-cubic site of C. Its own record has further notes. HSE06's, DD-r²SCAN's, HISS's and r²SCAN's rest on an extended curve.", "DD-r²SCAN": 0.84, "HISS": 0.9, "r²SCAN": 0.72}, {"member": "F_C–P_Si", "note": "It lies on the hexagonal site of Si and the quasi-cubic site of C. Its own record has further notes.", "DD-r²SCAN": 0.43, "r²SCAN": 0.37}, {"member": "F_C–Sc_Si", "note": "It lies on the hexagonal site of C and the quasi-cubic site of Si. Its own record has further notes.", "DD-r²SCAN": 0.87, "HISS": 0.94, "r²SCAN": 0.76}, {"member": "F_C–Ti_Si", "note": "It lies on the hexagonal site of C and the quasi-cubic site of Si. +2 is never the stable charge. Its own record has further notes.", "DD-r²SCAN": 0.68, "r²SCAN": 0.63}, {"member": "F_C–V_Si", "note": "It lies on the hexagonal site of C and the quasi-cubic site of Si. +1 is never the stable charge. Its own record has further notes. In HSE06, DD-r²SCAN and HISS F_C–V_Si(+2) changes its electronic state on the way to the valence band, probably as its remaining electron hops to the carrier's atom.", "r²SCAN": 0.64}, {"member": "F_C–Ga_Si", "note": "It lies on the hexagonal site of Si and the quasi-cubic site of C. +1 is never the stable charge. Its own record has further notes.", "DD-r²SCAN": 0.71, "HISS": 0.76, "r²SCAN": 0.59}, {"member": "F_C–Ge_Si", "note": "It lies on the hexagonal site of Si and the quasi-cubic site of C. +2 is never the stable charge. Its own record has further notes."}, {"member": "As_Si–F_C", "note": "It lies on the hexagonal site of Si and the quasi-cubic site of C. Its own record has further notes.", "HISS": 0.47, "r²SCAN": 0.37}]}, {"quantity": "the classical barrier to capturing an electron, in eV, where the level is in the gap and the curves give one under 2.5", "methods_and_checks": ["DFT, in supercells of 120 to 224 sites, with the screened hybrid HSE06, r²SCAN with 1/ε∞ of exact exchange (DD-r²SCAN), the middle-range hybrid HISS and plain r²SCAN. Each has its own band edges and its own curves, along the line between the two charges' minima. A small v is a vacancy. These missed their lab check: half of 16 in HSE06 were 0.12 to 2.3 eV where the measured activation energy is under 0.09, so a high one doesn't show that the real capture is slow."], "members": [{"member": "F_C", "note": "It lies on the quasi-cubic site of C. +2 is never the stable charge. Its own record has further notes. HSE06's is not found, as the level stops moving."}, {"member": "F_C–v_Si", "note": "It lies on the hexagonal site of Si and the quasi-cubic site of C. Its own record has further notes. HSE06's is over 2.5."}, {"member": "B_C–F_C", "note": "It lies on the quasi-cubic site of C and the quasi-cubic site of C. +1 is never the stable charge. Its own record has further notes. HSE06's is not found, as the level stops moving."}, {"member": "B_Si–F_C", "note": "It lies on the hexagonal site of Si and the quasi-cubic site of C. +1 is never the stable charge. Its own record has further notes. HSE06's is not found, as the level stops moving. In HSE06 the carrier moves to other atoms on the way to the conduction band, and the curves follow it."}, {"member": "C_Si–F_C", "note": "Its own record has further notes. HSE06's is not found, as the level stops moving."}, {"member": "F_C–N_C", "note": "It lies on the hexagonal site of C and the quasi-cubic site of C. +1 is never the stable charge. Its own record has further notes. HSE06's, DD-r²SCAN's, HISS's and r²SCAN's rest on an extended curve.", "DD-r²SCAN": 0.09, "HISS": 0.04, "r²SCAN": 0.02}, {"member": "F_C–F_i", "note": "It lies on the quasi-cubic site of C. HSE06's, DD-r²SCAN's, HISS's and r²SCAN's rest on an extended curve."}, {"member": "Al_Si–F_C", "note": "It lies on the hexagonal site of Si and the quasi-cubic site of C. +1 is never the stable charge. Its own record has further notes. HSE06's is not found, as the level stops moving."}, {"member": "F_C–Si_C", "note": "It lies on the quasi-cubic site of C and the quasi-cubic site of C. +2 is never the stable charge. Its own record has further notes. HSE06's is over 2.5."}, {"member": "F_C–P_C", "note": "It lies on the quasi-cubic site of C and the quasi-cubic site of C. Its own record has further notes. HSE06's, HISS's and r²SCAN's rest on an extended curve.", "HISS": 0.0, "r²SCAN": 0.0}, {"member": "F_C–P_Si", "note": "It lies on the hexagonal site of Si and the quasi-cubic site of C. Its own record has further notes. HSE06's, HISS's and r²SCAN's rest on an extended curve."}, {"member": "F_C–Sc_Si", "note": "It lies on the hexagonal site of C and the quasi-cubic site of Si. Its own record has further notes. HSE06's is not found, as the level stops moving. In HSE06 the carrier moves to other atoms on the way to the conduction band, and the curves follow it."}, {"member": "F_C–Ti_Si", "note": "It lies on the hexagonal site of C and the quasi-cubic site of Si. +2 is never the stable charge. Its own record has further notes. HSE06's is not found, as the level stops moving."}, {"member": "F_C–V_Si", "note": "It lies on the hexagonal site of C and the quasi-cubic site of Si. +1 is never the stable charge. Its own record has further notes. HSE06's is not found, as the level stops moving. In HSE06 the carrier moves to other atoms on the way to the conduction band, and the curves follow it."}, {"member": "F_C–Ga_Si", "note": "It lies on the hexagonal site of Si and the quasi-cubic site of C. +1 is never the stable charge. Its own record has further notes. HSE06's is not found, as the level stops moving. In HSE06 the carrier moves to other atoms on the way to the conduction band, and the curves follow it."}, {"member": "F_C–Ge_Si", "note": "It lies on the hexagonal site of Si and the quasi-cubic site of C. +2 is never the stable charge. Its own record has further notes. HSE06's is not found, as the level stops moving."}, {"member": "As_Si–F_C", "note": "It lies on the hexagonal site of Si and the quasi-cubic site of C. Its own record has further notes. HSE06's, HISS's and r²SCAN's rest on an extended curve."}]}, {"quantity": "the classical barrier to capturing a hole, in eV, where the level is in the gap and the curves give one under 2.5", "methods_and_checks": ["DFT, in supercells of 120 to 224 sites, with the screened hybrid HSE06, r²SCAN with 1/ε∞ of exact exchange (DD-r²SCAN), the middle-range hybrid HISS and plain r²SCAN. Each has its own band edges and its own curves, along the line between the two charges' minima. A small v is a vacancy. These missed their lab check: half of 16 in HSE06 were 0.12 to 2.3 eV where the measured activation energy is under 0.09, so a high one doesn't show that the real capture is slow."], "members": [{"member": "F_C", "note": "It lies on the quasi-cubic site of C. +2 is never the stable charge. Its own record has further notes. DD-r²SCAN's and HISS's rest on an extended curve.", "DD-r²SCAN": 0.0, "HISS": 0.01, "r²SCAN": 0.02}, {"member": "F_C–v_Si", "note": "It lies on the hexagonal site of Si and the quasi-cubic site of C. Its own record has further notes.", "r²SCAN": 0.01}, {"member": "B_C–F_C", "note": "It lies on the quasi-cubic site of C and the quasi-cubic site of C. +1 is never the stable charge. Its own record has further notes.", "r²SCAN": 0.08}, {"member": "B_Si–F_C", "note": "It lies on the hexagonal site of Si and the quasi-cubic site of C. +1 is never the stable charge. Its own record has further notes."}, {"member": "C_Si–F_C", "note": "Its own record has further notes. HSE06's is over 2.5. DD-r²SCAN's rests on an extended curve. In DD-r²SCAN C_Si–F_C(+2) changes its electronic state on the way to the valence band, probably as its remaining electron hops to the carrier's atom."}, {"member": "F_C–N_C", "note": "It lies on the hexagonal site of C and the quasi-cubic site of C. +1 is never the stable charge. Its own record has further notes."}, {"member": "F_C–F_i", "note": "It lies on the quasi-cubic site of C. HSE06's is over 2.5."}, {"member": "Al_Si–F_C", "note": "It lies on the hexagonal site of Si and the quasi-cubic site of C. +1 is never the stable charge. Its own record has further notes."}, {"member": "F_C–Si_C", "note": "It lies on the quasi-cubic site of C and the quasi-cubic site of C. +2 is never the stable charge. Its own record has further notes. HSE06's, DD-r²SCAN's and HISS's rest on an extended curve.", "DD-r²SCAN": 0.07, "HISS": 0.06}, {"member": "F_C–P_C", "note": "It lies on the quasi-cubic site of C and the quasi-cubic site of C. Its own record has further notes."}, {"member": "F_C–P_Si", "note": "It lies on the hexagonal site of Si and the quasi-cubic site of C. Its own record has further notes."}, {"member": "F_C–Sc_Si", "note": "It lies on the hexagonal site of C and the quasi-cubic site of Si. Its own record has further notes.", "DD-r²SCAN": 0.09, "r²SCAN": 0.0}, {"member": "F_C–Ti_Si", "note": "It lies on the hexagonal site of C and the quasi-cubic site of Si. +2 is never the stable charge. Its own record has further notes.", "r²SCAN": 0.0}, {"member": "F_C–V_Si", "note": "It lies on the hexagonal site of C and the quasi-cubic site of Si. +1 is never the stable charge. Its own record has further notes. HSE06's rests on an extended curve. In HSE06 F_C–V_Si(+2) changes its electronic state on the way to the valence band, probably as its remaining electron hops to the carrier's atom."}, {"member": "F_C–Ga_Si", "note": "It lies on the hexagonal site of Si and the quasi-cubic site of C. +1 is never the stable charge. Its own record has further notes."}, {"member": "F_C–Ge_Si", "note": "It lies on the hexagonal site of Si and the quasi-cubic site of C. +2 is never the stable charge. Its own record has further notes.", "DD-r²SCAN": 0.0, "HISS": 0.0, "r²SCAN": 0.05}, {"member": "As_Si–F_C", "note": "It lies on the hexagonal site of Si and the quasi-cubic site of C. Its own record has further notes."}]}]}